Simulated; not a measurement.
{"formula": "LiNbO3", "space_group": "R-3", "property": "point defect", "of": {"defect": "Li vacancy"}, "method": {"name": "r²SCAN supercell at one k-point, searched from several starting structures in PBEsol, corrected for its size, and set against HSE06's band edges", "program": "VASP 6.6.1, with our DFT code for the band edges and the permittivity, and pydefect 0.10.1 for the correction", "known_error": "This sort of defect wasn't checked systematically, but donors' levels deeper than 0.1 eV were 0.4 eV from measured ones on average, and anion vacancies' 0.6 eV; formation energies were 0.5 eV off for Schottky and Frenkel pairs, nearly all in halides, and a like calculation of neutral oxygen vacancies was 0.8 eV off."}, "notes": ["Charges from +3 to −1 were calculated, in a supercell of 80 atoms whose images lie 10.4 Å apart. There, at one mean-value k-point, away from Γ, VASP relaxed 15 defect structures with PBEsol, and then, with r²SCAN, the best at each charge that the defect held. A relaxation stops, often at its first step in the second functional, once it is predicted to gain under 4 meV more in the first or 8 meV in the second, and that gain is counted. One that runs out of steps may have up to 50 meV left. The size correction (after Kumagai and Oba) uses a static permittivity of 11 to 27 by axis.", "The remaining notes are on the crystal's structure and ground state.", "A real form can lie above another if it is made at high pressure or temperature. DFT can also misrank two forms, as r²SCAN puts rutile above anatase, and hcp Co above bcc.", "In a wide-gap oxide of Ti, V, Nb, Ta, Mo or W, the gap in r²SCAN is typically 0 to 15% below the measured edge of absorption, by our tests."], "caution": "Some of these results are doubtful; see the notes after them.", "values": {"host_band_gap_eV": 5.5, "stable_charges": null, "transition_levels": [{"charges": "+2/+1", "above_valence_band_eV": null, "below_conduction_band_eV": null}, {"charges": "+1/-1", "above_valence_band_eV": null, "below_conduction_band_eV": null}], "formation_energy_with_fermi_level_at_valence_band_top_eV": {"+2": 0.61, "+1": null, "-1": 3.93}, "formation_energy_with_fermi_level_in_mid_gap_eV": 1.18, "growth_for_these_energies": {"favours_the_defect": "most", "chemical_potentials_from_elements_at_0_K_eV": {"Li": -3.02}, "in_equilibrium_with": ["solid Li₃NbO₄ from the Materials Project", "solid LiNb₃O₈ from the Materials Project", "solid Li₁₇Nb₁₈O₅₄ from the Materials Project"]}, "opposite_growth": {"chemical_potentials_from_elements_at_0_K_eV": {"Li": -1.88}, "in_equilibrium_with": ["solid Li₃NbO₄ from the Materials Project", "solid LiNb₃O₈ from the Materials Project", "solid LiNbO₂ from the Materials Project"], "adds_to_formation_energy_eV": 1.14}, "unpaired_electrons": {"+2": 1, "+1": 0, "-1": 0}}, "structure": {"cell": {"a": 5.209, "c": 14.218}, "sites": [["Li", "6c", 0, 0, 0.1432], ["Nb", "6c", 0, 0, 0.3562], ["O", "18f", 0.0289, 0.3173, 0.2556]], "relaxed_in": "r²SCAN", "starting_structure": "a measured one from the Crystallography Open Database"}, "ground_state": {"method": "r²SCAN", "program": "our DFT code", "energy_above_hull_meV_per_atom": 31, "magnetic_order": "none"}, "notes_on_the_results": {"notes": ["Aligned by the mean electrostatic potential, HSE06's valence-band top lies 0.72 eV below r²SCAN's, and its conduction-band bottom 0.42 eV above r²SCAN's, whose gap is 4.36 eV with the supercell's settings. Unless it is said below, a deep level stays put while those edges move, so its depth changes by that edge's shift.", "At a charge of −1, its 6 nearest O (at first 2.14 to 2.25 Å away) move about 0.1 Å outwards. At a charge of +2, with one unpaired electron and 90% of the atoms' spin on two O, its 6 nearest O (at first 2.14 to 2.25 Å away) move by up to 0.2 Å outwards and 0.5 Å inwards, and two O have formed a bond of 1.35 Å.", "These energies put the crystal 4 meV per atom above its competing phases of other formulas, which is within the functional's error, so it is taken as level with them, which narrows the chemical potentials' range or fixes them.", "The following capture's numbers are only for information, and aren't settled, since one of its two states is never stable. At a charge of 0 the defect can capture an electron from the conduction-band bottom, which frees 4.52 eV. The atoms then move, by 2.3 amu^½ Å in mass-weighted distance, and give 1.28 eV to phonons, so the emission peaks at 3.24 eV. Of that relaxation, 0.34 eV is the correction for the cell's size, mostly for the ions' polarisation beyond it. The motion and its forces are only those within the cell. By the forces that set off that motion, the phonons' mean energy is 63 meV, and so the Huang–Rhys factor is 20. That makes the band 0.67 eV wide at half its height in the cold, and 0.73 eV at 300 K. The two states' parabolas cross 2.0 eV up, which is the classical barrier to capture without light. Any error in HSE06's gap passes into these energies. This capture is at the level (0/−1), 0.98 eV above the valence-band top and 4.52 eV below the conduction-band bottom. That isn't among the levels above, since the state at a charge of 0 misses being stable by 0.13 eV where it comes nearest. In that state the hole traps itself. 67% of its orbital is on one O, with 8% on another O nearby. The first O's 2 bonds to Nb, of 1.88 to 2.09 Å, lengthen by between 0.10 and 0.18 Å, and its bond to Li, of 2.10 Å, lengthens by 0.03 Å.", "These further numbers aren't settled. A state at a charge of +3 isn't counted, since this method can't put a further, loosely held hole on the same footing as the trapped first one. If it is counted, then by r²SCAN's own states, at +3, +2, +1, 0 and −1, without the trapped one, (+3/+2) lies 0.29 eV above the valence-band top.", "The closed shell at a charge of +1 came out unstable beside a stable open one, from whose structure it wasn't started. So a lower form or spin of it may have been missed, and its energy and levels aren't settled. With the Fermi level at the valence-band top, Nb on Li's site and a distant vacancy of Nb together cost 8.7 eV less, so there this vacancy may turn into such a pair.", "These numbers aren't settled, and are only for information. The charges that came out stable are +2 and −1. With the Fermi level at the valence-band top, the formation energy came out at 2.08 eV at a charge of +1. Counted from the valence-band top, the runs put the level (+2/−1) at 1.11 eV.", "With the Fermi level at the valence-band top, the formation energy is 2.96 eV at a charge of 0. By these runs that charge is never stable.", "O₂ is taken as no richer than at 1000 K and 1 bar, and all else is at 0 K. With the Fermi level less than 1.57 eV below the conduction-band bottom its energy is below zero, so it would form until it had pushed the Fermi level back.", "Its structure at a charge of +1 isn't described here, and may differ by bonds that are broken or made. In such a compound of Nb, HSE06's gap may be too wide as well as too narrow, and the levels' depths err with it. The edges' error also passes into the formation energies of charged states, and of those with a shallow or localised carrier.", "The remaining notes are on the crystal's structure and ground state.", "The crystal lies 31 meV per atom above another structure of this formula, a measured one (COD 2101175) in space group R3c."]}, "run_times": {"this_property": ["Our DFT code, r²SCAN single point (10 atoms, 98 k-points): 4 s on 4 vCPUs (AMD EPYC).", "Our DFT code, HSE06 single point with band energies (10 atoms, 4×4×4 k-mesh, bands at 3 k-points): 20 s on 16 vCPUs (AMD EPYC).", "Our DFT code, r²SCAN single point with band energies (10 atoms, 196 k-points, bands at 4 k-points): 6 s on 4 vCPUs (AMD EPYC).", "Our DFT code, r²SCAN DFPT Γ-point phonons, permittivity and Born charges with their ground state (10 atoms, 98 k-points, further k-points of its own for the field's response): 13 s on 16 vCPUs (AMD EPYC).", "pydefect, finite-size charge corrections, 21 runs: 2 to 4 s each on 4 vCPUs, summing to 60 s.", "Its runs, timed or not, include those on the perfect crystal, and any on an element, but not those behind its hull of competing phases."]}}